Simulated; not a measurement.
{"formula": "YGaO3", "space_group": "C2/c", "property": "band gap under pressure", "method": {"name": "r²SCAN, from cells of slightly less and more volume with the shape and atoms relaxed, at 0 K", "program": "dft", "known_error": "In our tests of r²SCAN on nine mostly stiff crystals without moments, the gap's dE/d ln V was on average 1.0 eV from the measured one and its dE/dP 7 meV per GPa, though a soft crystal's error per GPa can be many times that."}, "notes": ["The remaining notes are on the crystal's structure and ground state.", "Another structure of this formula, one from the Materials Project in space group P6_3cm, lies 17 meV per atom below the crystal.", "The gap in r²SCAN is typically 20 to 30% too narrow, by our tests."], "caution": "The crystal's structure or ground state is in some doubt; see the notes after the results.", "structure": {"cell": {"a": 10.177, "b": 9.454, "c": 5.655, "beta": 101.61}, "sites": [["Y", "4e", 0, 0.0973, 0.25], ["Y", "4e", 0, 0.6925, 0.25], ["Ga", "8f", 0.2041, 0.4068, 0.2843], ["O", "8f", 0.1115, 0.1013, 0.6377], ["O", "8f", 0.1196, 0.258, 0.1169], ["O", "8f", 0.1442, 0.4416, 0.5726]], "relaxed_in": "r²SCAN", "starting_structure": "a calculated one from the Alexandria database"}, "values": {"gap_slope_with_pressure_meV_per_GPa": 58.8, "gap_slope_with_log_volume_eV": -6.78, "least_direct_gap_slope_with_log_volume_eV": -7.19, "hydrostatic_bulk_modulus_GPa": 115}, "ground_state": {"method": "r²SCAN", "program": "dft", "energy_above_hull_meV_per_atom": 55, "band_gap_eV": 4.03, "magnetic_order": "none"}, "notes_on_the_results": {"notes": ["With 2% less and more volume (steps of 0.02 in ln V), and the shape and atoms relaxed, the pressure changes by +2.13 and −2.48 GPa, which is a bulk modulus of 115 GPa. Each 1% of volume changes a by −0.03%, b by 0.76% and c by 0.24%, and the angles too.", "The r²SCAN gap changes by +135 meV when squeezed and by −136 meV when stretched, so dE/d ln V is −6.78 eV and dE/dP is 58.8 meV per GPa.", "The least direct gap changes by +139 meV when squeezed and by −148 meV when stretched, so its dE/d ln V is −7.19 eV and its dE/dP is 62.4 meV per GPa.", "The remaining notes are on the crystal's structure and ground state.", "Another structure of this formula, one built by analogy in space group Pnma, lies 24 meV per atom below the crystal."]}, "run_times": {"this_property": ["r²SCAN relaxation in a fixed cell, 9 runs (20 atoms, 144 k-points): from 15 s (5 steps) to 31 s (6 steps) on 16 vCPUs (AMD EPYC), summing to 3.4 min.", "r²SCAN single point with band energies, 3 runs (20 atoms, 36 k-points, bands at 60 k-points): 9 to 13 s each on 16 vCPUs (AMD EPYC), summing to 32 s.", "Together these used 63 vCPU-minutes."]}}